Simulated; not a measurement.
{"property": "capture of carriers at a defect's level", "host": "monoclinic HfO₂", "formula": "HfO2", "space_group": "P2_1/c", "defect": "C on a site of O next to Y on a site of Hf", "symbol": "C_O–Y_Hf", "level": "(-2/-3)", "lies_on": "site 1 of O's 2 kinds (4 Hf at a mean 2.20 Å in the crystal)", "series": ["Capture at the levels of C_O–Y_Hf in monoclinic HfO₂", "Capture at the (-2/-3) level of C_O in monoclinic HfO₂, alone and with a neighbouring defect", "Capture at the (-2/-3) level of Y_Hf in monoclinic HfO₂, alone and with a neighbouring defect"], "method": "Every value is calculated by DFT, and not measured, in our plane-wave PAW DFT code. Each is under its method's name: the screened hybrid HSE06; DD-r²SCAN, which is r²SCAN with a share of 1/ε∞ = 0.22 of unscreened exact exchange; the middle-range hybrid HISS; or plain r²SCAN, whose gap is too narrow. The cell has 144 sites, on r²SCAN's lattice, with one mean-value k-point and smooth cutoffs centred on 510 eV (HSE06 and HISS) and 540 eV (DD-r²SCAN and r²SCAN). Each charge's start came from a search of many sites, shapes and spins in r²SCAN and HSE06, on an earlier build. HSE06 relaxed those starts. To find two states that a downhill path joins, one charge's structure is then given the other charge and relaxed. Each method relaxed both states at those spins, and followed each along the line through the minima, with closed shells kept unpolarised. Lower electronic states were searched for at both minima's structures, and not at the other points. The points take a looser SCF tolerance than the default, which moved a test's energy by under 0.2 meV. Where the carrier leaves its orbital on the defect, the difference of the two curves is extended as a straight line. Levels have Kumagai and Oba's correction (Phys. Rev. B 89, 195205), and count from that method's own band edges. The ions beyond the cell are added, as a second vibration that a point charge displaces, to the relaxation energies, Huang–Rhys factors, light, barriers and cross-sections. Cross-sections follow Alkauskas, Yan and Van de Walle (Phys. Rev. B 90, 075202), on each method's anharmonic curves. All take HSE06's electron–phonon coupling with the bands within 26 meV of the edge, uncorrected for the cell's charge, and a point charge's Sommerfeld factor at HSE06's harmonic mean mass. That analysis is by our own code. There is no spin–orbit coupling, dispersion term, vibrational entropy or narrowing of the gap by vibrations.", "lab_check": {"result": "This kind missed most of the marks that were set before it was compared with measurements. Only its levels passed. The figures are HSE06's, mostly for Si, Ge and GaN, and no gate oxide or silicon nitride was checked.", "levels": "Passed in HSE06 and DD-r²SCAN, and missed in the other two. 55 of 57 were found, and missed by 0.13 eV on average (10% of the gap), and by up to 0.67. DD-r²SCAN's missed by 0.13, HISS's by 0.18 and r²SCAN's by 0.28. Differences within a host missed by 0.14 eV, which is 90% of their mean size, though those over 0.2 eV had the right sign in 93% of pairs. The only three in oxides (Ga₂O₃ and ZnO) were all about 0.4 eV too shallow (34 to 71% of their depth). HSE06's gaps of GaN and AlN are 8% too narrow, and the other hybrids' 5 to 16% too wide. Oxides' gaps may be further off.", "relaxation_energies": "Missed. 20 were too large by 0.17 eV on average (53% of the measured mean), as an offset and not a factor, and the other hybrids' were larger still. In GaN about 0.07 eV of that comes from how the measured ones are defined. Changes within a host were good to 28%, and those over 0.1 eV had the right sign in 96% of pairs. Ten phonon energies were 37% too low, largely as they leave out the ions beyond the cell.", "light": "Missed. All 16 energies were too low, by 0.45 eV on average (17%; DD-r²SCAN's missed by 12% and HISS's by 11%) and by up to 1.3 in ZnO, though changes over 0.2 eV within a host all had the right sign. Ten widths in GaN were within 11% on average, but their order was unreliable.", "cross_sections": "Missed badly. 30 of 44 got a value. The 16 that release under three times their relaxation energy were off by a median factor of 10, and by up to 10⁵. The other 14 were off by a median factor of about 6,000, and by up to 10¹⁰ or more, nearly all too low, as were all 7 at attractive centres.", "barriers": "Missed. The cross-sections' own had a value for only 11, which missed by 0.02 eV on average, or as much as their size. Of the 16 classical barriers on the curves, 8 were under 0.1 eV, and the rest were 0.12 to 2.3 eV. So a high barrier or a small cross-section here doesn't show that the real capture is slow."}, "known_error": "A random sample, of 69 levels of 25 defects, was repeated in HSE06 in a cell about twice as large, at one k-point. In gaps over 2 eV the levels moved by 0.3% of the gap on average, the relaxation energies by 1.5% of their mean and the barriers by 5% of theirs. In narrower gaps those were 1.3%, 7% and 27%, the last mostly in a few cases. Cross-sections typically moved under twofold, but at worst by over 10⁵ (in Ge). By the later, fuller set of those repeats, about one in nine distances between the minima, and one in seven Huang–Rhys factors, moved by 10% or more. Searching 26 crossings in all coordinates changed their barriers by about 20% of their mean, and lowered 5 by over 0.1 eV. In a small cell, VASP's HSE06 repeated 172 sums of the two relaxation energies to 0.3% of their mean in the wider gaps, and to 0.5% in the narrower. In one more it ended in another electronic state, and was 55% higher. A barrier that rests on an extended curve is rough. Searching 61 defects again, with three times the random moves, found a lower state at 7 of their 183 stable charges (4%).", "definitions": "Q is the mass-weighted distance along the straight line from the higher charge's minimum (x = 0) to the lower's (x = 1). A charge's relaxation energy is its energy at the other's structure above its own minimum. Its phonon energy is from the cell's curvature along Q about that minimum, and its Huang–Rhys factor counts the phonons in its relaxation. A barrier on the curves is the least classical energy at which the two states meet, with the carrier at its band's edge. Tunnelling or a crossing off the line can make a real activation energy far lower, and a repulsive centre's field adds to it. Marcus's is (released − λ)²/4λ, for the mean relaxation energy λ, where the two are within twofold. A capture is inverted if it releases more than the final charge's relaxation energy. Light's energies are vertical ones, between the level and that band's edge. They're given where they lie in the gap and both charges keep the carrier on the defect, and don't show that it glows. A width is at half height, for a Gaussian. It takes one vibration along the line for all those in the cell, and so is narrower than they would give wherever soft and stiff ones both take part. A cross-section is for direct capture by many phonons alone, into one final structure, and is the coefficient over √(3kT/m), with the density-of-states mass. It leaves out capture through excited or hydrogen-like states, other vibrations, Auger capture and light, so a real one can be far larger. The carrier is taken to be in its band, though many oxides trap holes by themselves. A host's atom between the sites, with an empty site beside it, has sometimes just swung aside by about 1 Å, with its bonds whole. A small v is a vacancy.", "notes_with_values_in_HSE06_unless_they_name_another_method": ["In this host HSE06 traps a hole with no defect, about 0.11 eV from its band's edge. So a defect binds one only by as much as its level is deeper than that.", "Some of these results are doubtful; see the notes after them."], "band_gap_eV": {"HSE06": 5.72, "DD-r²SCAN": 6.58, "HISS": 6.58, "r²SCAN": 4.59}, "level_above_valence_band_eV": {"HSE06": 3.72, "DD-r²SCAN": 4.28, "HISS": 4.47, "r²SCAN": 2.97}, "distance_between_the_minima_u½Å": {"HSE06": 2.58, "DD-r²SCAN": 2.62, "HISS": 2.63, "r²SCAN": 2.52}, "longest_move_of_an_atom_Å": {"HSE06": 0.11, "DD-r²SCAN": 0.11, "HISS": 0.11, "r²SCAN": 0.1}, "part_of_each_relaxation_energy_from_ions_beyond_the_cell_eV": 0.28, "states": [{"charge": -2, "net_spin_μB": 1, "structure_in_HSE06": "One C lies on a 4-fold site of O, with 3 Hf at 2.14 to 2.19 Å, 1 Y at 2.35 Å and 3 O at 2.67 to 2.77 Å. One Y lies on a 7-fold site of Hf, with 6 O at 2.16 to 2.35 Å and 1 C at 2.35 Å. Those two atoms are 2.35 Å apart.", "relaxation_energy_eV": {"HSE06": 0.98, "DD-r²SCAN": 1.01, "HISS": 1.05, "r²SCAN": 0.92}, "phonon_energy_meV": {"HSE06": 29, "DD-r²SCAN": 29, "HISS": 30, "r²SCAN": 29}, "Huang_Rhys_factor": {"HSE06": 27.0, "DD-r²SCAN": 28.0, "HISS": 29.0, "r²SCAN": 26.0}}, {"charge": -3, "net_spin_μB": 0, "structure_in_HSE06": "One C lies on a 4-fold site of O, with 3 Hf at 2.07 to 2.08 Å and 1 Y at 2.30 Å. One Y lies on a 7-fold site of Hf, with 6 O at 2.18 to 2.35 Å and 1 C at 2.30 Å. Those two atoms are 2.30 Å apart.", "relaxation_energy_eV": {"HSE06": 0.96, "DD-r²SCAN": 0.99, "HISS": 1.02, "r²SCAN": 0.91}, "phonon_energy_meV": {"HSE06": 30, "DD-r²SCAN": 30, "HISS": 31, "r²SCAN": 29}, "Huang_Rhys_factor": {"HSE06": 26.0, "DD-r²SCAN": 27.0, "HISS": 28.0, "r²SCAN": 25.0}}], "electron_capture": {"reaction": "C_O–Y_Hf(-2) + e⁻ → C_O–Y_Hf(-3)", "centre": "repulsive", "energy_released_eV": {"HSE06": 2.0, "DD-r²SCAN": 2.3, "HISS": 2.11, "r²SCAN": 1.61}, "Marcus's_barrier_eV": {"HSE06": 0.28, "DD-r²SCAN": 0.42, "HISS": 0.28, "r²SCAN": 0.13}, "emitted_light_eV": {"HSE06": 1.05, "DD-r²SCAN": 1.31, "HISS": 1.08, "r²SCAN": 0.7}, "its_width_at_0_K_eV": {"HSE06": 0.48, "DD-r²SCAN": 0.49, "HISS": 0.5, "r²SCAN": 0.47}, "absorbed_light_that_frees_the_carrier_eV": {"HSE06": 2.98, "DD-r²SCAN": 3.32, "HISS": 3.15, "r²SCAN": 2.53}, "direct_multiphonon_cross_section_at_300_K_cm²": {"HSE06": 4.9e-22, "DD-r²SCAN": 1.6e-23, "HISS": 4.3e-22, "r²SCAN": 1.6e-20}, "its_range_among_the_hybrids_in_decades": 1.5, "in_HSE06": {"coupling_eV_per_u½Å": 0.013, "coupling_taken_at": "C_O–Y_Hf(-3)", "Sommerfeld_factor_at_300_K": 0.00016, "coefficient_at_300_K_cm³_per_s": 4.5e-15, "cross_section_cm²": {"150 K": 7.9e-24, "450 K": 6.2e-21}, "its_activation_energy_near_300_K_eV": 0.16}}, "hole_capture": {"reaction": "C_O–Y_Hf(-3) + h⁺ → C_O–Y_Hf(-2)", "centre": "attractive", "energy_released_eV": {"HSE06": 3.72, "DD-r²SCAN": 4.28, "HISS": 4.47, "r²SCAN": 2.97}, "barrier_rests_on_an_extended_curve_in": "r²SCAN", "barrier_on_the_curves_eV": {"DD-r²SCAN": "over 2.5", "HISS": "over 2.5"}, "Marcus's_barrier_eV": {"HSE06": 1.95, "DD-r²SCAN": "over 2.5", "HISS": "over 2.5", "r²SCAN": 1.16}, "emitted_light_eV": {"HSE06": 2.74, "DD-r²SCAN": 3.26, "HISS": 3.42, "r²SCAN": 2.05}, "its_width_at_0_K_eV": {"HSE06": 0.5, "DD-r²SCAN": 0.5, "HISS": 0.51, "r²SCAN": 0.48}, "absorbed_light_that_frees_the_carrier_eV": {"HSE06": 4.67, "DD-r²SCAN": 5.27, "HISS": 5.49, "r²SCAN": 3.88}, "doubts_on_the_cross_section": "In HSE06 the capture releases over three times its relaxation energy, where one vibration gives far too little, and other routes usually take over. An attractive centre often captures much faster through its hydrogen-like states.", "direct_multiphonon_cross_section_at_300_K_cm²": {"HSE06": "under 1e-24", "DD-r²SCAN": "under 1e-24", "HISS": "under 1e-24", "r²SCAN": 2.7e-24}, "in_HSE06": {"coupling_eV_per_u½Å": 0.0055, "coupling_taken_at": "C_O–Y_Hf(-2)", "Sommerfeld_factor_at_300_K": 45.0}}, "agreement_between_methods": {"the_level_lies": {"in the gap's upper half": "HSE06, DD-r²SCAN, HISS and r²SCAN"}, "the_lower_barrier_on_the_curves_is": {"the electron's": "HSE06, DD-r²SCAN, HISS and r²SCAN"}, "the_electron's_capture_is": {"inverted": "HSE06, DD-r²SCAN, HISS and r²SCAN"}, "the_hole's_capture_is": {"inverted": "HSE06, DD-r²SCAN, HISS and r²SCAN"}, "range_of_λ_among_the_hybrids_as_percent_of_its_mean": 7}, "atoms_in_HSE06": {"orbital_that_takes_the_carrier": "By Löwdin's projections at x = 0.5 and one k-point, which can make like atoms differ, it has 53% on C1 (mostly p), 9% on Y1 (mostly d), 7% on Hf1 (mostly d), 7% on Hf3 (mostly d) and 6% on Hf2 (mostly d), and 1% on the half of the atoms that is furthest from the defect.", "bonds_and_near_distances_that_change_most_Å_from_-2_to_-3": ["Hf3–C1 2.185 → 2.081", "Hf2–C1 2.180 → 2.084", "Hf3–O11 2.114 → 2.200", "Hf3–O9 2.255 → 2.329", "Hf1–C1 2.136 → 2.069", "Hf2–O10 2.118 → 2.183"], "columns": "atom | place at x = 0, in Å from the defect's middle | move to x = 1, in Å | moments at x = 0 and 1, in μB | Bader charges likewise", "nearest_atoms": ["C1 | 0.62 -0.56 0.83 | -0.04 0.00 -0.03 | 0.56 0.00 | -1.62 -1.98", "Y1 | -0.62 0.56 -0.83 | 0.02 -0.01 -0.01 | 0.11 0.00 | 2.20 2.17", "Hf1 | 1.16 1.02 2.18 | -0.02 -0.10 -0.04 | 0.06 0.00 | 2.63 2.58", "O1 | -1.89 -1.04 -0.11 | -0.06 0.04 0.00 | 0.02 0.00 | -1.36 -1.36", "O2 | -2.45 1.66 -1.20 | -0.01 0.01 -0.01 | 0.01 0.00 | -1.37 -1.37", "Hf2 | -1.06 -1.62 1.73 | 0.06 0.04 -0.04 | 0.05 0.00 | 2.64 2.58", "Hf3 | 1.57 -2.04 -0.46 | -0.04 0.07 0.07 | 0.04 0.00 | 2.67 2.60", "O3 | 0.07 2.15 0.61 | -0.01 0.03 -0.02 | 0.01 0.00 | -1.41 -1.41", "O4 | -1.41 -0.16 -2.85 | -0.01 -0.01 -0.01 | 0.00 0.00 | -1.37 -1.37", "O5 | 1.02 -0.64 -1.96 | 0.02 0.00 -0.05 | 0.02 0.00 | -1.41 -1.42", "O6 | 0.54 2.15 -2.10 | 0.01 0.00 -0.01 | 0.00 0.00 | -1.41 -1.41", "O7 | 0.06 -0.59 3.44 | -0.01 0.02 0.04 | 0.03 0.00 | -1.40 -1.40", "O8 | 2.36 -2.75 1.44 | 0.06 -0.07 -0.01 | 0.03 0.00 | -1.36 -1.36", "O9 | 0.43 -3.12 -2.08 | -0.03 0.00 0.01 | 0.00 0.00 | -1.41 -1.42", "O10 | -2.82 -2.76 1.46 | 0.01 -0.01 -0.01 | 0.00 0.00 | -1.36 -1.36", "O11 | 2.77 -3.63 -1.16 | 0.00 0.02 -0.01 | 0.00 0.00 | -1.37 -1.36"]}, "curves_in_HSE06": {"columns": "x | Q in u½Å | the cell's energy in eV above its own minimum, of C_O–Y_Hf(-2) | of C_O–Y_Hf(-3). Brackets mark a point that the curve leaves out, as one charge's electrons are changing their state there or before it, and a dash one that wasn't obtained.", "points": ["-1.99 | -5.15 | 2.596 | (5.398)", "-1.45 | -3.76 | 1.396 | 3.777", "-0.95 | -2.44 | 0.597 | 2.443", "-0.45 | -1.17 | 0.138 | 1.395", "0.00 | 0.00 | 0.000 | 0.675", "0.25 | 0.65 | 0.043 | 0.384", "0.50 | 1.29 | 0.172 | 0.173", "0.75 | 1.94 | 0.389 | 0.044", "1.00 | 2.58 | 0.695 | 0.000", "1.45 | 3.74 | 1.471 | 0.145", "1.91 | 4.93 | 2.574 | 0.608", "2.37 | 6.11 | 3.987 | 1.409", "2.84 | 7.33 | (5.716) | 2.610"]}, "host_crystal": {"primitive_cell_Å": ["5.1136 0.0000 -0.0068", "0.0000 5.1816 0.0000", "-0.8647 0.0000 5.2237"], "supercell_matrix": [[-1, 2, -1], [1, 2, 1], [2, -1, -1]], "nearest_image_Å": 12.4, "means_over_directions_in_r²SCAN": {"optical_permittivity": 4.55, "static_permittivity": 17.6, "mean_longitudinal_optical_phonon_meV": 83}, "masses_of_one_band_and_valley_in_HSE06": {"electron": {"density_of_states": 1.6, "harmonic_mean": 1.3}, "hole": {"density_of_states": 3.1, "harmonic_mean": 2.7}}}, "notes_on_the_results": {"notes_with_values_in_HSE06_unless_they_name_another_method": ["This C_O–Y_Hf(-3) lies 0.04 eV above the lowest that was found at that charge. The level between the two charges' lowest states is at 3.67 eV from the valence band's edge.", "In the search for starts this pair at -2 and -3 lay above its separated parts at every Fermi level, so there it isn't bound, and would last only while they can't move.", "When the lowest C_O–Y_Hf(-3) was given a hole, it relaxed to a state 0.29 eV above the lowest C_O–Y_Hf(-2)."]}, "run_times": ["HSE06 relaxation and search for lower electronic states in our DFT code, 4 runs (144 atoms): 31 to 49 s each on one H100.", "HSE06 in our DFT code: both charges' relaxations, the points of both curves, and the searches for lower electronic states (144 atoms): 303 s on one H100.", "HSE06 relaxation of the perfect supercell, and band edges in the primitive cell, in our DFT code (144 atoms): 19 s on one H200.", "HSE06 electron–phonon couplings with the band edges in our DFT code (144 atoms): 171 s on one H100.", "DD-r²SCAN in our DFT code: both charges' relaxations, the points of both curves, and the searches for lower electronic states (144 atoms): 314 s on one H100.", "DD-r²SCAN relaxation of the perfect supercell, and band edges in the primitive cell, in our DFT code (144 atoms): 17 s on one H200.", "HISS in our DFT code: both charges' relaxations, the points of both curves, and the searches for lower electronic states (144 atoms): 350 s on one H100.", "HISS relaxation of the perfect supercell, and band edges in the primitive cell, in our DFT code (144 atoms): 49 s on one H200.", "r²SCAN in our DFT code: both charges' relaxations, the points of both curves, and the searches for lower electronic states (144 atoms): 1,555 s on 32 vCPUs (AMD EPYC 9755).", "r²SCAN relaxation of the perfect supercell, and band edges in the primitive cell, in our DFT code (144 atoms): 20 s on 32 vCPUs (AMD EPYC)."]}